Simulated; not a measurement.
{"material": "amorphous Si₀.₆La₀.₄O₁.₈ on Si", "family": "amorphous insulators on silicon, germanium and other cubic channels", "design": {"channel": "Si", "host": "Si", "guest": "La", "share": 0.4, "nitrogen": 0}, "what": "one periodic stack of amorphous Si₀.₆La₀.₄O₁.₈ and Si(001), with two interfaces", "formula": "La16O88Si112", "method": "A stack is periodic, with two abrupt interfaces on Si(001), and has no native oxide, interlayer, hydrogen or fixed charge. The insulator has just enough extra anions to take the electrons of the faces' cut bonds. The insulator was melted and quenched between the faces by the learned potential PET-MAD, with every mass set to 25 u, under restraints that keep the channel whole, its back bonds free of anions, the anions apart and the film unpolarised. Then r²SCAN relaxed it for up to about eight steps at one k-point, with the channel's inner planes held, and lined up the two sides by the potentials at their atoms. The insulator's edges are medians over 6 cells of the glass alone, which PET-MAD quenched and r²SCAN relaxed. They are from PBE0 with 1/ε∞ of exact exchange, in one snapshot of PET-MAD's zero-point and 300 K vibrations. The channel's edges are HSE06's at r²SCAN's lattice, with the valence edge raised as spin–orbit coupling raises r²SCAN's. The code is our DFT code, but for the channel's lattice and spin–orbit shift and the glass's ε∞, which are VASP's.", "check_against_measurements": {"summary": "This method failed its check, against internal photoemission from one group on 12 channels and photoemission from seven groups on silicon. Between channels, a change in the insulator's conduction edge over the channel's valence edge was 0.68 eV off (root mean square), where 0.5 was allowed and predicting no change gives 0.70. A change of insulator was 0.69 eV off for electrons, against 0.64, and 0.87 for holes, against 0.92. Without silica, both were about twice as far off as predicting no change. Against internal photoemission, the conduction edges of insulators other than silica lay 0.5 eV too low on silicon, on average, and 0.5 eV too high on germanium. Barriers for holes were 0.7 eV too high on average, and Al₂O₃'s and HfO₂'s on silicon 0.9 to 2.3 eV too high. Nine of the alloy channels weren't compared, SiGe among them. The channel's gap, which the barrier for electrons subtracts, is unchecked, as are the density, the permittivity and the bonds.", "properties": {}}, "caveats": ["The potential feels no long-range field, and it sets where the ions near the interface end up, and so the interface's dipole. Melting eight pairs again in r²SCAN moved their mean barriers by up to 0.7 eV, and the standard errors leave that out.", "A stack has a gap if r²SCAN gives it over 0.3 eV at its one k-point. The others are averaged in, and the mean is unsound if they are the majority.", "By our own rule, a cell is partly crystallised if its cations' strongest Bragg peak is over half a perfect crystal's. Glassy ones have 0.15 to 0.4 of it, and some lie between.", "The hybrid's gaps of these glasses can miss those of real films by about 2 eV either way. Silica's is 9.9 eV against a measured 8.9 (Afanas'ev and Stesmans, 2000)."], "against_photoemission": "This very pair wasn't compared. In the check's Si₀.₆Hf₀.₄O₂ on Si, the insulator's conduction edge over the channel's valence edge is 0.28 eV above one group's measured value, and the barrier for holes is 1.22 eV above one group's measured value. In the check's SiO₂ on Si, the insulator's conduction edge over the channel's valence edge is 0.11 eV below the median of 3 series of measurements (whose values span 0.2 eV), and the barrier for holes is 1.13 eV above the median of 5 series of measurements (whose values span 0.5 eV). This design may miss by another amount.", "this_stack": {"electron_barrier_ev": 2.37, "hole_barrier_ev": 3.866, "r2scan_gap_at_one_k_point_ev": 1.271}, "mean_of_all_stacks": {"electron_barrier_ev": 2.479, "hole_barrier_ev": 3.758, "percent_with_a_gap": 90.0}, "partly_crystallised": false, "strongest_bragg_peak_of_the_cations": 0.206, "mean_atom_of_the_channel_faces": {"bonds_to_insulator_anions": 2.0, "bonds_to_insulator_cations": 0.0, "bonds_along_the_face": 0.0, "share_with_under_four_bonds": 0.0}, "largest_force_left_ev_angstrom": 0.02, "quench_ps": 13.8, "structure_from_learned_potential": {"lattice_angstrom": [[10.88, 0.0, 0.0], [0.0, 10.88, 0.0], [0.0, 0.0, 30.868]], "sites_fractional": [["Si", 0.0211, 0.0155, 0.4406], ["Si", 0.2326, 0.2185, 0.4453], ["Si", 0.9912, 0.4703, 0.4401], ["Si", 0.2722, 0.771, 0.4376], ["Si", 0.487, 0.9686, 0.4361], ["Si", 0.772, 0.2725, 0.4434], ["Si", 0.5196, 0.5247, 0.4448], ["Si", 0.7315, 0.7214, 0.435], ["Si", 0.1297, 0.3615, 0.397], ["Si", 0.3776, 0.122, 0.3987], ["Si", 0.1247, 0.8742, 0.3961], ["Si", 0.3769, 0.6213, 0.3972], ["Si", 0.6247, 0.3772, 0.4005], ["Si", 0.874, 0.125, 0.3989], ["Si", 0.6263, 0.8649, 0.3924], ["Si", 0.8798, 0.6132, 0.3964], ["Si", 0.9987, 0.2459, 0.3524], ["Si", 0.2509, 0.001, 0.3526], ["Si", 0.9988, 0.7475, 0.3532], ["Si", 0.2492, 0.4963, 0.3538], ["Si", 0.5006, 0.2513, 0.3549], ["Si", 0.7513, 0.0004, 0.3531], ["Si", 0.4959, 0.7451, 0.3506], ["Si", 0.748, 0.4963, 0.3526], ["Si", 0.125, 0.125, 0.3084], ["Si", 0.375, 0.375, 0.3084], ["Si", 0.125, 0.625, 0.3084], ["Si", 0.375, 0.875, 0.3084], ["Si", 0.625, 0.125, 0.3084], ["Si", 0.875, 0.375, 0.3084], ["Si", 0.625, 0.625, 0.3084], ["Si", 0.875, 0.875, 0.3084], ["Si", 0.0, 0.0, 0.2643], ["Si", 0.25, 0.25, 0.2643], ["Si", 0.0, 0.5, 0.2643], ["Si", 0.25, 0.75, 0.2643], ["Si", 0.5, 0.0, 0.2643], ["Si", 0.75, 0.25, 0.2643], ["Si", 0.5, 0.5, 0.2643], ["Si", 0.75, 0.75, 0.2643], ["Si", 0.125, 0.375, 0.2203], ["Si", 0.375, 0.125, 0.2203], ["Si", 0.125, 0.875, 0.2203], ["Si", 0.375, 0.625, 0.2203], ["Si", 0.625, 0.375, 0.2203], ["Si", 0.875, 0.125, 0.2203], ["Si", 0.625, 0.875, 0.2203], ["Si", 0.875, 0.625, 0.2203], ["Si", 0.0, 0.25, 0.1762], ["Si", 0.25, 0.0, 0.1762], ["Si", 0.0, 0.75, 0.1762], ["Si", 0.25, 0.5, 0.1762], ["Si", 0.5, 0.25, 0.1762], ["Si", 0.75, 0.0, 0.1762], ["Si", 0.5, 0.75, 0.1762], ["Si", 0.75, 0.5, 0.1762], ["Si", 0.125, 0.125, 0.1322], ["Si", 0.375, 0.375, 0.1322], ["Si", 0.125, 0.625, 0.1322], ["Si", 0.375, 0.875, 0.1322], ["Si", 0.625, 0.125, 0.1322], ["Si", 0.875, 0.375, 0.1322], ["Si", 0.625, 0.625, 0.1322], ["Si", 0.875, 0.875, 0.1322], ["Si", 0.0009, 0.003, 0.0888], ["Si", 0.2471, 0.254, 0.0852], ["Si", 0.997, 0.5043, 0.0893], ["Si", 0.2529, 0.7475, 0.0889], ["Si", 0.5009, 0.0039, 0.0845], ["Si", 0.7469, 0.2477, 0.088], ["Si", 0.4964, 0.5014, 0.0858], ["Si", 0.7448, 0.7537, 0.0877], ["Si", 0.1212, 0.3912, 0.0426], ["Si", 0.3689, 0.1273, 0.0391], ["Si", 0.1286, 0.8758, 0.0474], ["Si", 0.3683, 0.6269, 0.0397], ["Si", 0.6233, 0.3726, 0.0433], ["Si", 0.876, 0.1253, 0.0442], ["Si", 0.6332, 0.879, 0.0387], ["Si", 0.8683, 0.6256, 0.0458], ["Si", 0.9764, 0.2791, 0.0038], ["Si", 0.2676, 0.967, 0.9989], ["Si", 0.9955, 0.7565, 0.0069], ["Si", 0.2004, 0.5492, 0.995], ["Si", 0.4876, 0.2651, 0.9971], ["Si", 0.7976, 0.9719, 0.9953], ["Si", 0.4842, 0.7689, 0.9985], ["Si", 0.768, 0.4809, 0.001], ["Si", 0.997, 0.7206, 0.5828], ["O", 0.3968, 0.3411, 0.674], ["Si", 0.0251, 0.8489, 0.8534], ["O", 0.2558, 0.8204, 0.678], ["O", 0.1279, 0.6956, 0.5597], ["O", 0.1463, 0.1559, 0.6062], ["O", 0.464, 0.9452, 0.7942], ["O", 0.3799, 0.9574, 0.8938], ["O", 0.4543, 0.4941, 0.8023], ["O", 0.3513, 0.286, 0.901], ["O", 0.6764, 0.1101, 0.7811], ["O", 0.9711, 0.9584, 0.4868], ["La", 0.7873, 0.6271, 0.8238], ["O", 0.31, 0.494, 0.8733], ["O", 0.4228, 0.9635, 0.7097], ["Si", 0.7262, 0.9679, 0.7766], ["Si", 0.9725, 0.3629, 0.667], ["La", 0.9646, 0.1314, 0.9019], ["O", 0.291, 0.3401, 0.5922], ["Si", 0.6637, 0.146, 0.9256], ["O", 0.2232, 0.7226, 0.4846], ["O", 0.0657, 0.4487, 0.8015], ["O", 0.862, 0.4732, 0.8749], ["O", 0.8754, 0.0126, 0.6485], ["O", 0.2529, 0.9038, 0.5436], ["La", 0.3159, 0.0905, 0.5605], ["O", 0.9992, 0.3217, 0.7149], ["La", 0.5052, 0.2357, 0.8272], ["O", 0.281, 0.2381, 0.8238], ["O", 0.0354, 0.2048, 0.9647], ["O", 0.3344, 0.9929, 0.6287], ["O", 0.7624, 0.1955, 0.6933], ["Si", 0.4957, 0.8831, 0.7488], ["La", 0.7046, 0.8273, 0.6598], ["O", 0.6645, 0.661, 0.8834], ["O", 0.4923, 0.2254, 0.609], ["Si", 0.8196, 0.1476, 0.6487], ["O", 0.485, 0.4745, 0.6059], ["O", 0.0001, 0.7975, 0.6263], ["O", 0.7358, 0.1724, 0.6021], ["Si", 0.3832, 0.8879, 0.6626], ["O", 0.8762, 0.3838, 0.986], ["O", 0.5014, 0.497, 0.9159], ["O", 0.4281, 0.7047, 0.8484], ["La", 0.0836, 0.521, 0.8781], ["O", 0.4043, 0.3686, 0.9735], ["O", 0.0612, 0.9006, 0.8034], ["Si", 0.1435, 0.3042, 0.6009], ["O", 0.8572, 0.4768, 0.664], ["O", 0.3798, 0.8716, 0.9869], ["O", 0.7226, 0.6509, 0.6146], ["Si", 0.7878, 0.3446, 0.8684], ["O", 0.761, 0.0451, 0.9487], ["La", 0.4515, 0.5151, 0.7284], ["O", 0.8842, 0.3719, 0.4582], ["O", 0.5653, 0.1826, 0.962], ["Si", 0.1444, 0.5432, 0.7727], ["O", 0.5836, 0.8176, 0.5382], ["Si", 0.2386, 0.9641, 0.9018], ["Si", 0.5962, 0.1179, 0.6052], ["La", 0.8482, 0.2716, 0.7708], ["O", 0.7488, 0.2686, 0.9133], ["O", 0.7118, 0.653, 0.7056], ["O", 0.1253, 0.115, 0.4565], ["O", 0.0911, 0.6553, 0.9805], ["Si", 0.0107, 0.0043, 0.7686], ["O", 0.8667, 0.9799, 0.7572], ["Si", 0.863, 0.8798, 0.5097], ["O", 0.0995, 0.9789, 0.7271], ["O", 0.1854, 0.0946, 0.8813], ["O", 0.0669, 0.5136, 0.4816], ["O", 0.0302, 0.1443, 0.7829], ["La", 0.2072, 0.2616, 0.7549], ["O", 0.1089, 0.3129, 0.8832], ["La", 0.1005, 0.9638, 0.6501], ["O", 0.4585, 0.4917, 0.4909], ["Si", 0.6034, 0.602, 0.9263], ["O", 0.3533, 0.665, 0.5503], ["O", 0.6084, 0.0939, 0.8815], ["O", 0.2389, 0.4671, 0.7411], ["O", 0.0758, 0.3423, 0.5566], ["O", 0.3777, 0.8727, 0.4496], ["O", 0.8232, 0.4918, 0.757], ["La", 0.5465, 0.8671, 0.8658], ["O", 0.6304, 0.6261, 0.4571], ["La", 0.227, 0.8067, 0.755], ["O", 0.5518, 0.0076, 0.4817], ["O", 0.9023, 0.8628, 0.9826], ["La", 0.8625, 0.2847, 0.5444], ["O", 0.7316, 0.2279, 0.491], ["O", 0.9465, 0.5821, 0.5918], ["O", 0.0856, 0.6569, 0.7473], ["Si", 0.3705, 0.5777, 0.8343], ["O", 0.6421, 0.9108, 0.7347], ["O", 0.2411, 0.5017, 0.9459], ["Si", 0.8162, 0.5387, 0.6117], ["O", 0.9299, 0.9413, 0.8738], ["O", 0.2813, 0.2638, 0.4923], ["La", 0.2422, 0.4725, 0.518], ["La", 0.5577, 0.6145, 0.5564], ["O", 0.4466, 0.7436, 0.744], ["O", 0.9787, 0.7074, 0.8485], ["Si", 0.2313, 0.238, 0.8729], ["Si", 0.7524, 0.5143, 0.712], ["O", 0.4962, 0.802, 0.6482], ["O", 0.6034, 0.034, 0.647], ["O", 0.9107, 0.7936, 0.548], ["O", 0.5367, 0.7189, 0.9514], ["O", 0.7628, 0.4356, 0.5798], ["Si", 0.2467, 0.7589, 0.5362], ["O", 0.2388, 0.6174, 0.8078], ["O", 0.552, 0.0521, 0.5608], ["O", 0.7076, 0.5445, 0.9581], ["O", 0.9209, 0.2552, 0.6344], ["O", 0.1963, 0.9803, 0.9524], ["Si", 0.4187, 0.3559, 0.623], ["Si", 0.3665, 0.4284, 0.9241], ["O", 0.1579, 0.8532, 0.8792], ["O", 0.7972, 0.7937, 0.4746], ["O", 0.6787, 0.3689, 0.8337], ["O", 0.0996, 0.393, 0.6413], ["O", 0.7625, 0.9792, 0.5274], ["Si", 0.6138, 0.9541, 0.5257], ["La", 0.5484, 0.1811, 0.7062], ["O", 0.7194, 0.8604, 0.8123], ["O", 0.8779, 0.2455, 0.8451], ["O", 0.4319, 0.2586, 0.7574], ["O", 0.6402, 0.4168, 0.7084]]}, "structure_after_r2scan": {"lattice_angstrom": [[10.88, 0.0, 0.0], [0.0, 10.88, 0.0], [0.0, 0.0, 30.868]], "sites_fractional": [["Si", 0.0233, 0.0155, 0.44], ["Si", 0.2334, 0.2177, 0.4454], ["Si", 0.9918, 0.4718, 0.4396], ["Si", 0.2723, 0.7729, 0.438], ["Si", 0.4863, 0.9682, 0.4359], ["Si", 0.7735, 0.2727, 0.4434], ["Si", 0.5203, 0.5236, 0.444], ["Si", 0.7328, 0.7192, 0.4361], ["Si", 0.1311, 0.3623, 0.3975], ["Si", 0.3779, 0.1219, 0.3987], ["Si", 0.1257, 0.8742, 0.3958], ["Si", 0.3768, 0.6224, 0.3976], ["Si", 0.6255, 0.3762, 0.4005], ["Si", 0.8747, 0.1247, 0.3993], ["Si", 0.628, 0.8646, 0.3936], ["Si", 0.88, 0.6137, 0.3964], ["Si", 0.9995, 0.2463, 0.3526], ["Si", 0.2513, 0.0012, 0.3523], ["Si", 0.9986, 0.7479, 0.3529], ["Si", 0.2497, 0.4968, 0.3537], ["Si", 0.5009, 0.2512, 0.3545], ["Si", 0.7516, 0.0002, 0.3531], ["Si", 0.497, 0.7459, 0.3509], ["Si", 0.748, 0.4965, 0.3525], ["Si", 0.125, 0.125, 0.3084], ["Si", 0.375, 0.375, 0.3084], ["Si", 0.125, 0.625, 0.3084], ["Si", 0.375, 0.875, 0.3084], ["Si", 0.625, 0.125, 0.3084], ["Si", 0.875, 0.375, 0.3084], ["Si", 0.625, 0.625, 0.3084], ["Si", 0.875, 0.875, 0.3084], ["Si", 0.0, 0.0, 0.2643], ["Si", 0.25, 0.25, 0.2643], ["Si", 0.0, 0.5, 0.2643], ["Si", 0.25, 0.75, 0.2643], ["Si", 0.5, 0.0, 0.2643], ["Si", 0.75, 0.25, 0.2643], ["Si", 0.5, 0.5, 0.2643], ["Si", 0.75, 0.75, 0.2643], ["Si", 0.125, 0.375, 0.2203], ["Si", 0.375, 0.125, 0.2203], ["Si", 0.125, 0.875, 0.2203], ["Si", 0.375, 0.625, 0.2203], ["Si", 0.625, 0.375, 0.2203], ["Si", 0.875, 0.125, 0.2203], ["Si", 0.625, 0.875, 0.2203], ["Si", 0.875, 0.625, 0.2203], ["Si", 0.0, 0.25, 0.1762], ["Si", 0.25, 0.0, 0.1762], ["Si", 0.0, 0.75, 0.1762], ["Si", 0.25, 0.5, 0.1762], ["Si", 0.5, 0.25, 0.1762], ["Si", 0.75, 0.0, 0.1762], ["Si", 0.5, 0.75, 0.1762], ["Si", 0.75, 0.5, 0.1762], ["Si", 0.125, 0.125, 0.1322], ["Si", 0.375, 0.375, 0.1322], ["Si", 0.125, 0.625, 0.1322], ["Si", 0.375, 0.875, 0.1322], ["Si", 0.625, 0.125, 0.1322], ["Si", 0.875, 0.375, 0.1322], ["Si", 0.625, 0.625, 0.1322], ["Si", 0.875, 0.875, 0.1322], ["Si", 0.9992, 0.0043, 0.0894], ["Si", 0.2472, 0.2553, 0.0853], ["Si", 0.9983, 0.5036, 0.0893], ["Si", 0.2516, 0.7487, 0.0893], ["Si", 0.5006, 0.0053, 0.0847], ["Si", 0.7463, 0.248, 0.0883], ["Si", 0.4951, 0.5024, 0.0866], ["Si", 0.7449, 0.7546, 0.0881], ["Si", 0.1223, 0.3912, 0.0418], ["Si", 0.3695, 0.1301, 0.0389], ["Si", 0.1271, 0.8782, 0.0485], ["Si", 0.3673, 0.6276, 0.0406], ["Si", 0.6227, 0.3753, 0.0446], ["Si", 0.8756, 0.126, 0.0445], ["Si", 0.6338, 0.8813, 0.0393], ["Si", 0.8691, 0.6268, 0.0468], ["Si", 0.9755, 0.2787, 0.0042], ["Si", 0.2667, 0.9681, 0.0004], ["Si", 0.9953, 0.7584, 0.0079], ["Si", 0.2013, 0.5523, 0.9954], ["Si", 0.4893, 0.2703, 0.9978], ["Si", 0.7971, 0.9748, 0.9954], ["Si", 0.4834, 0.7709, 0.0009], ["Si", 0.7681, 0.4826, 0.0029], ["Si", 0.0001, 0.723, 0.584], ["O", 0.4087, 0.3495, 0.6726], ["Si", 0.0278, 0.8547, 0.8522], ["O", 0.2597, 0.8281, 0.6763], ["O", 0.1319, 0.6985, 0.5618], ["O", 0.1507, 0.1621, 0.6058], ["O", 0.4626, 0.9433, 0.7937], ["O", 0.3814, 0.9519, 0.8974], ["O", 0.4566, 0.4906, 0.7999], ["O", 0.3549, 0.2926, 0.9027], ["O", 0.6788, 0.1161, 0.7811], ["O", 0.9739, 0.9539, 0.4856], ["La", 0.7851, 0.6332, 0.8262], ["O", 0.3191, 0.5003, 0.8729], ["O", 0.4255, 0.9688, 0.7093], ["Si", 0.7286, 0.9742, 0.776], ["Si", 0.9759, 0.3698, 0.6661], ["La", 0.9667, 0.138, 0.8998], ["O", 0.2962, 0.3463, 0.592], ["Si", 0.6664, 0.1534, 0.9254], ["O", 0.2187, 0.7268, 0.4849], ["O", 0.0861, 0.4469, 0.7989], ["O", 0.8717, 0.4794, 0.8758], ["O", 0.8815, 0.0181, 0.6468], ["O", 0.2554, 0.906, 0.5449], ["La", 0.3203, 0.0951, 0.5588], ["O", 0.0014, 0.329, 0.7141], ["La", 0.5092, 0.2534, 0.8256], ["O", 0.2868, 0.2393, 0.8256], ["O", 0.0302, 0.2054, 0.964], ["O", 0.3404, 0.0035, 0.6284], ["O", 0.7664, 0.1959, 0.6924], ["Si", 0.4982, 0.8866, 0.7478], ["La", 0.7068, 0.8322, 0.6589], ["O", 0.6708, 0.6713, 0.8872], ["O", 0.4989, 0.2322, 0.6071], ["Si", 0.824, 0.1526, 0.6472], ["O", 0.4913, 0.4828, 0.605], ["O", 0.0014, 0.7966, 0.6284], ["O", 0.741, 0.1764, 0.6007], ["Si", 0.3872, 0.8967, 0.6615], ["O", 0.8732, 0.383, 0.9879], ["O", 0.5071, 0.5012, 0.9174], ["O", 0.4468, 0.7021, 0.8455], ["La", 0.0924, 0.5264, 0.8753], ["O", 0.4057, 0.3754, 0.975], ["O", 0.0652, 0.9082, 0.8025], ["Si", 0.1486, 0.3102, 0.6005], ["O", 0.858, 0.4826, 0.664], ["O", 0.3795, 0.8737, 0.9894], ["O", 0.7244, 0.658, 0.6141], ["Si", 0.7937, 0.3535, 0.868], ["O", 0.7604, 0.0484, 0.9485], ["La", 0.462, 0.525, 0.7241], ["O", 0.8849, 0.3734, 0.458], ["O", 0.5708, 0.1926, 0.9625], ["Si", 0.1563, 0.5502, 0.7707], ["O", 0.5846, 0.8216, 0.5381], ["Si", 0.2397, 0.965, 0.9035], ["Si", 0.601, 0.1232, 0.6036], ["La", 0.849, 0.277, 0.7685], ["O", 0.7547, 0.2737, 0.9125], ["O", 0.6992, 0.6488, 0.7048], ["O", 0.1247, 0.116, 0.4574], ["O", 0.0919, 0.658, 0.9818], ["Si", 0.0135, 0.011, 0.7674], ["O", 0.8693, 0.9855, 0.7567], ["Si", 0.8661, 0.8779, 0.5095], ["O", 0.1014, 0.9866, 0.7256], ["O", 0.1919, 0.0988, 0.8842], ["O", 0.064, 0.5172, 0.4818], ["O", 0.0317, 0.1508, 0.7822], ["La", 0.2088, 0.274, 0.7573], ["O", 0.1144, 0.3181, 0.8835], ["La", 0.103, 0.9677, 0.6479], ["O", 0.4593, 0.4893, 0.4903], ["Si", 0.6063, 0.608, 0.9287], ["O", 0.3555, 0.6661, 0.5483], ["O", 0.6057, 0.1049, 0.8816], ["O", 0.25, 0.4793, 0.7377], ["O", 0.0808, 0.3491, 0.5563], ["O", 0.3779, 0.8734, 0.4516], ["O", 0.8332, 0.5037, 0.7574], ["La", 0.5477, 0.8751, 0.865], ["O", 0.6309, 0.6244, 0.4585], ["La", 0.2299, 0.815, 0.7528], ["O", 0.5505, 0.0118, 0.4813], ["O", 0.9007, 0.8641, 0.9836], ["La", 0.8671, 0.2978, 0.5427], ["O", 0.7341, 0.2313, 0.4916], ["O", 0.9475, 0.5845, 0.592], ["O", 0.0912, 0.6641, 0.7477], ["Si", 0.3795, 0.5793, 0.8324], ["O", 0.6447, 0.9154, 0.7346], ["O", 0.2446, 0.5093, 0.9457], ["Si", 0.8157, 0.5442, 0.6115], ["O", 0.9329, 0.947, 0.8731], ["O", 0.2825, 0.2619, 0.4927], ["La", 0.2425, 0.4755, 0.5162], ["La", 0.5607, 0.6169, 0.5527], ["O", 0.4494, 0.7469, 0.7422], ["O", 0.9824, 0.7128, 0.8473], ["Si", 0.237, 0.2415, 0.8746], ["Si", 0.7567, 0.517, 0.7132], ["O", 0.5005, 0.81, 0.6482], ["O", 0.607, 0.0398, 0.6457], ["O", 0.9163, 0.8015, 0.55], ["O", 0.5354, 0.7209, 0.9539], ["O", 0.7611, 0.4419, 0.5797], ["Si", 0.2479, 0.7614, 0.5363], ["O", 0.2479, 0.6232, 0.807], ["O", 0.5561, 0.0553, 0.56], ["O", 0.7101, 0.5487, 0.9602], ["O", 0.9236, 0.2624, 0.6337], ["O", 0.1944, 0.9773, 0.9539], ["Si", 0.426, 0.3626, 0.6212], ["Si", 0.3709, 0.4352, 0.9248], ["O", 0.159, 0.8575, 0.8791], ["O", 0.8012, 0.7825, 0.4772], ["O", 0.6842, 0.3867, 0.8346], ["O", 0.1039, 0.3987, 0.6409], ["O", 0.7647, 0.979, 0.5252], ["Si", 0.6159, 0.9574, 0.5246], ["La", 0.55, 0.1859, 0.7043], ["O", 0.7218, 0.8678, 0.8123], ["O", 0.88, 0.2549, 0.8432], ["O", 0.4305, 0.2544, 0.7568], ["O", 0.6512, 0.411, 0.7141]]}, "definitions": "The barrier for holes is the channel's valence edge less the insulator's, and that for electrons is the insulator's conduction edge less the channel's. By our own rule, the glass's valence edge passes over one filled level for every 20 anions, which in oxides usually puts it 0.2 to 0.7 eV under the highest, and with nitrogen can put it further. Its conduction edge passes over up to as many empty levels that are spread over fewer than ten atoms.", "run_times": ["r²SCAN and HSE06 on the channel's crystal in our DFT code (8 atoms): 26 s on 16 vCPUs (Intel Xeon).", "melt, quench and vibrations of the glass with PET-MAD, 6 runs (112 atoms): 1,949 to 2,708 s each on 4 vCPUs (AMD EPYC).", "r²SCAN relaxation of the glass in our DFT code, 6 runs (112 atoms): 209 to 543 s each on 16 vCPUs (AMD EPYC).", "levels of the glass in our DFT code, once with HSE06 and twice with dielectric-dependent PBE0, 6 runs (112 atoms): 307 to 638 s each on 16 vCPUs (AMD EPYC).", "melt and quench of the insulator on the channel with PET-MAD, 10 runs (216 atoms): 477 to 1,360 s each on 16 vCPUs (AMD EPYC, Intel Xeon).", "r²SCAN relaxation of the stack in our DFT code, 10 runs (216 atoms): 111 to 256 s each on 16 vCPUs (AMD EPYC, Intel Xeon)."]}